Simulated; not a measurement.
{"material": "amorphous Hf₅₂Y₄₈ oxide", "family": "amorphous high-κ oxides", "design": {"base": "Y", "second": "Hf", "second_percent": 52, "third": null, "third_percent": 0, "fourth": null, "fourth_percent": 0, "nitrogen": 0}, "nominal_atomic_percent": {"Hf": 18.84, "O": 63.77, "Y": 17.39}, "method": "One cell of this glass, which learned potentials quenched from the melt and DFT then relaxed. One cell's values scatter about the glass's. Springs kept the hot anions from pairing. So fast a quench leaves more disorder than a real glass has, and the composition may really crystallise or unmix. VASP then calculated the cells in r²SCAN+rVV10 at one k-point, without spin. A cell counts as relaxed if no force is over 0.15 eV/Å. A learned potential proposes how the ions follow a strain or a field, and directions in which it slides are pinned. That can leave one cell's modulus a fifth too high. The moduli are Voigt's averages, an upper bound. Neighbours are counted within 1.32 times the cation's usual distance to its three nearest anions, and their means are over the cations. The mean bond length averages each kind of bond's median. The formation energy is from the elements' crystals and molecules, whose runs had their own cutoff and k-meshes, with no correction. The electrons' responses are plain r²SCAN's. The spectrum is of independent electrons on a finer mesh, with the empty bands raised by HSE06's shift. Tauc's line is fitted where α is 30,000 to 200,000 per cm, and no gap is given where it ends well below the cells' lowest transitions. The index is at 633 nm, from ε∞ in a finite field, with that spectrum's dispersion.", "check_against_measurements": {"summary": "Against measurements on dense films and bulk glasses of oxides and oxynitrides, this method's mean error, and its root-mean-square error in a change, were: density 1% low and 5% (45 cases); Young's modulus 18% low and 21% (29 cases); index 1% high and 3% (34 cases); dielectric constant κ 3% low and 37% (76 cases); Tauc gap 13% low and 23% (31 cases, and 1 with no value). Over amorphous materials of all sorts, they were 1% high and 2% for 50 bond lengths, and 1% high and 13% for 53 coordination numbers. No formation energy or thermal conductivity was compared.", "properties": {"density": {"bar": "met", "least_change_taken_as_resolved": "12%"}, "Young's modulus": {"bar": "missed, with an error in a change of 21% (23% among films), against a bar of 11% and 64% for predicting no change", "least_change_taken_as_resolved": "26%"}, "refractive index": {"bar": "missed, with an error in a change of 4.1% among films, against a bar of 3.5% and 19% for predicting no change", "least_change_taken_as_resolved": "7%"}, "dielectric constant κ": {"bar": "missed, with an error in a change of 37% (45% among films), against a bar of 15% and 90% for predicting no change", "least_change_taken_as_resolved": "57%"}, "Tauc gap": {"bar": "missed, with an error in a change of 23%, against a bar of 9% and 39% for predicting no change", "least_change_taken_as_resolved": "26%"}, "mean bond length": {"bar": "missed, with an error in a change of 2.7% among films, against a bar of 2% and 22% for predicting no change", "least_change_taken_as_resolved": "4%"}, "mean coordination number": {"bar": "missed, with an error in a change of 13% (15% among films), against a bar of 10% and 69% for predicting no change", "least_change_taken_as_resolved": "17%"}}}, "atoms_in_the_cell": {"Hf": 19, "O": 65, "Y": 18}, "density_g_per_cm3": 7.55, "youngs_modulus_gpa": 140.099, "mean_coordination": 6.405, "mean_bond_length_angstrom": 2.213, "formation_energy_ev_per_atom": -3.798, "static_dielectric_constant": 21.177, "refractive_index": 2.059, "tauc_gap_ev": 5.541, "bulk_modulus_gpa": 138.491, "shear_modulus_gpa": 52.613, "electronic_dielectric_constant": 4.12, "hse06_gap_between_levels_at_gamma_ev": 5.499, "failures": [], "structure_from_the_learned_potential": {"cubic_cell_side_angstrom": 11.027, "positions_angstrom": {"Hf": [[7.559, 2.668, 3.644], [8.095, 6.205, 4.609], [5.652, 0.667, 1.749], [6.128, 7.351, 7.545], [7.64, 5.801, 9.782], [10.965, 4.244, 2.36], [2.024, 11.019, 6.396], [8.892, 6.565, 1.507], [0.318, 9.611, 1.378], [2.453, 2.882, 7.667], [5.754, 4.921, 1.937], [10.467, 3.996, 5.978], [6.197, 2.832, 10.584], [4.532, 0.351, 9.071], [10.253, 0.915, 8.084], [7.778, 10.155, 6.642], [3.744, 8.584, 6.044], [2.561, 1.545, 0.423], [9.202, 1.492, 0.795]], "O": [[6.135, 1.134, 3.653], [10.158, 8.023, 2.091], [1.451, 0.192, 1.378], [6.544, 5.321, 7.972], [4.214, 4.617, 3.313], [10.283, 1.881, 10.151], [1.696, 0.872, 4.443], [0.76, 10.661, 8.061], [3.133, 6.453, 5.342], [7.437, 9.866, 4.674], [5.949, 7.105, 9.695], [6.284, 2.863, 1.757], [6.292, 6.59, 5.53], [1.738, 5.404, 9.802], [7.137, 4.717, 3.445], [3.597, 4.541, 7.679], [3.656, 1.441, 2.284], [9.702, 5.654, 3.311], [3.51, 1.17, 7.42], [9.578, 10.504, 0.782], [7.394, 5.383, 0.75], [3.16, 7.595, 10.537], [5.721, 9.037, 6.494], [9.617, 2.861, 7.644], [9.454, 5.71, 8.936], [8.78, 0.966, 2.906], [7.765, 3.714, 9.729], [1.729, 9.125, 5.469], [9.051, 2.75, 4.982], [6.736, 0.745, 6.95], [7.349, 1.135, 0.188], [9.571, 0.104, 6.234], [5.789, 9.975, 9.737], [5.621, 2.215, 8.78], [4.073, 7.17, 7.638], [2.194, 2.517, 9.625], [9.32, 7.786, 5.169], [6.909, 9.874, 1.568], [9.296, 3.169, 1.914], [3.314, 9.788, 7.672], [0.247, 5.944, 5.734], [1.346, 5.765, 2.548], [0.857, 1.765, 6.718], [3.818, 10.651, 5.24], [8.745, 10.767, 8.658], [8.424, 7.565, 10.826], [0.821, 4.183, 7.544], [3.463, 2.992, 5.578], [0.433, 3.398, 4.2], [4.0, 8.462, 4.036], [0.759, 7.658, 7.955], [4.504, 10.0, 1.943], [10.433, 5.36, 0.612], [1.409, 3.019, 1.515], [4.98, 4.423, 0.016], [10.846, 10.066, 3.446], [7.941, 8.297, 7.803], [1.8, 8.398, 2.304], [2.957, 10.858, 10.185], [0.453, 8.592, 10.744], [7.669, 7.445, 2.936], [6.349, 3.195, 5.476], [8.806, 5.157, 6.21], [5.06, 6.909, 1.877], [4.681, 1.382, 11.0]], "Y": [[5.957, 8.765, 3.424], [7.953, 9.696, 10.348], [1.844, 9.115, 9.16], [8.737, 9.716, 2.968], [5.11, 1.305, 5.659], [10.862, 4.089, 9.606], [9.835, 7.127, 7.295], [4.911, 8.543, 0.23], [10.513, 1.07, 4.461], [3.233, 6.644, 3.166], [2.582, 2.835, 3.592], [3.984, 5.716, 9.547], [7.445, 3.199, 7.45], [2.723, 10.295, 3.286], [1.233, 6.708, 0.43], [1.915, 6.075, 7.159], [4.772, 4.806, 5.671], [0.222, 7.617, 4.113]]}}, "structure_relaxed_by_dft": {"cubic_cell_side_angstrom": 10.988, "positions_angstrom": {"Hf": [[7.541, 2.66, 3.614], [8.052, 6.194, 4.603], [5.643, 0.672, 1.729], [6.095, 7.349, 7.56], [7.622, 5.781, 9.743], [10.919, 4.222, 2.353], [2.014, 10.976, 6.375], [8.848, 6.518, 1.514], [0.315, 9.579, 1.37], [2.449, 2.879, 7.614], [5.722, 4.892, 1.927], [10.425, 3.981, 5.957], [6.177, 2.816, 10.529], [4.507, 0.351, 9.021], [10.23, 0.907, 8.068], [7.755, 10.117, 6.625], [3.736, 8.556, 6.02], [2.561, 1.536, 0.417], [9.17, 1.477, 0.797]], "O": [[6.122, 1.119, 3.635], [10.128, 7.976, 2.073], [1.424, 0.214, 1.385], [6.518, 5.319, 7.945], [4.196, 4.595, 3.307], [10.269, 1.852, 10.12], [1.701, 0.872, 4.435], [0.783, 10.63, 8.054], [3.129, 6.436, 5.32], [7.422, 9.844, 4.659], [5.921, 7.084, 9.684], [6.267, 2.846, 1.748], [6.262, 6.596, 5.521], [1.719, 5.376, 9.758], [7.112, 4.713, 3.428], [3.595, 4.535, 7.658], [3.651, 1.448, 2.262], [9.665, 5.631, 3.315], [3.498, 1.165, 7.375], [9.53, 10.46, 0.781], [7.36, 5.345, 0.743], [3.129, 7.557, 10.517], [5.713, 9.025, 6.482], [9.604, 2.855, 7.637], [9.435, 5.69, 8.895], [8.755, 0.954, 2.889], [7.757, 3.694, 9.691], [1.724, 9.082, 5.464], [9.007, 2.727, 4.986], [6.74, 0.771, 6.897], [7.321, 1.131, 0.184], [9.562, 0.075, 6.217], [5.768, 9.933, 9.668], [5.595, 2.215, 8.726], [4.045, 7.16, 7.629], [2.221, 2.494, 9.575], [9.27, 7.775, 5.158], [6.877, 9.826, 1.536], [9.229, 3.156, 1.937], [3.329, 9.766, 7.654], [0.235, 5.923, 5.71], [1.328, 5.743, 2.538], [0.835, 1.754, 6.686], [3.814, 10.606, 5.214], [8.698, 10.753, 8.627], [8.409, 7.514, 10.787], [0.826, 4.169, 7.504], [3.432, 2.997, 5.572], [0.426, 3.378, 4.19], [3.98, 8.433, 4.01], [0.76, 7.641, 7.922], [4.482, 9.973, 1.934], [10.375, 5.311, 0.608], [1.389, 3.009, 1.498], [4.945, 4.388, 0.026], [10.818, 10.017, 3.433], [7.919, 8.275, 7.82], [1.795, 8.367, 2.281], [2.961, 10.788, 10.177], [0.433, 8.57, 10.687], [7.64, 7.431, 2.928], [6.318, 3.198, 5.438], [8.756, 5.129, 6.191], [5.049, 6.881, 1.864], [4.67, 1.373, 10.944]], "Y": [[5.934, 8.756, 3.416], [7.925, 9.64, 10.297], [1.862, 9.069, 9.136], [8.705, 9.66, 2.949], [5.094, 1.308, 5.625], [10.81, 4.062, 9.565], [9.799, 7.112, 7.275], [4.878, 8.536, 0.232], [10.476, 1.053, 4.453], [3.219, 6.625, 3.139], [2.573, 2.833, 3.579], [3.959, 5.682, 9.531], [7.433, 3.179, 7.398], [2.707, 10.257, 3.268], [1.197, 6.683, 0.421], [1.909, 6.06, 7.132], [4.762, 4.807, 5.658], [0.217, 7.588, 4.1]]}}, "run_times": ["melt and quench on the learned potential PET-MAD-S 1.6 (with VASP's single points, to correct its pressure), 6 runs (97 to 102 atoms): 5,295 to 11,598 s each on 4 vCPUs (AMD EPYC).", "r²SCAN+rVV10 relaxation in VASP, 6 runs (97 to 102 atoms): 322 to 603 s each on 16 vCPUs (AMD EPYC, Intel Xeon).", "r²SCAN response to a field in VASP, 4 runs (97 to 102 atoms): 1,390 to 2,617 s each on 16 vCPUs (AMD EPYC).", "r²SCAN+rVV10 force constants in VASP, 4 runs (97 to 102 atoms): 627 to 921 s each on 16 vCPUs (AMD EPYC).", "r²SCAN+rVV10 elastic constants in VASP, 6 runs (97 to 102 atoms): 1,072 to 1,999 s each on 16 vCPUs (AMD EPYC, Intel Xeon).", "HSE06 levels in VASP, 4 runs (97 to 102 atoms): 266 to 376 s each on 16 vCPUs (AMD EPYC, Intel Xeon).", "r²SCAN optical spectrum in VASP, 4 runs (97 to 102 atoms): 700 to 876 s each on 16 vCPUs (AMD EPYC, Intel Xeon)."]}